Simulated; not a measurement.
{"formula": "Ni0.5Mg0.5Ta2O6", "space_group": "P4_2/mnm", "property": "random alloy", "of": {"alloy": "Ni1-xMgxTa2O6", "x": 0.5}, "method": {"name": "r²SCAN+U (U = 2.4 eV on Ni) on a special quasirandom cell of 108 atoms, at 0 K and without the entropy of mixing; the gap is HSE06's without spin–orbit coupling, from that cell's highest filled level to its lowest empty one", "program": "The DFT code, and icet 4.0 for the arrangement", "known_error": "In our tests on 44 magnetic insulators of 3d metals, HSE06 missed the measured gap, mostly an edge of absorption, by 0.7 eV on average, and was usually too wide."}, "notes": ["The gap is that of one small arrangement, whose outermost levels may lie on a few atoms, so it can differ in a larger cell.", "In our tests two codes' mixing energies differed by up to 1.3 meV per atom, which here would be 0.05 eV in the interaction parameter.", "r²SCAN+U can choose the wrong magnetic order for an end member, or give one to a crystal that really has none.", "The cell has only 12 shared sites, so it is a rough stand-in for a random alloy.", "The distances are means over each shared site's 6 nearest atoms.", "The formation energy is relative to hcp Mg, Ni's fitted energy, bcc Ta and O₂'s fitted energy."], "structure": {"cell": {"a": 4.727, "c": 9.152}, "sites": [[{"Ni": 0.5, "Mg": 0.5}, "2a", 0, 0, 0], ["Ta", "4e", 0, 0, 0.3318], ["O", "4f", 0.3103, 0.3103, 0], ["O", "8j", 0.2974, 0.2974, 0.3249]], "relaxed_in": "r²SCAN+U", "starting_structure": "one between the relaxed NiTa2O6 and MgTa2O6, both begun in the structure of NiTa2O6, which is a measured one from the Crystallography Open Database"}, "values": {"band_gap_eV": 4.43, "mixing_energy_meV_per_atom": 0.0, "interaction_parameter_eV_per_shared_site": -0.001, "formation_energy_eV_per_atom": -3.014, "net_spin_moment_μB_per_atom": 0.0, "mean_sizes_of_spin_moments_in_atomic_spheres_μB": {"Ni": 1.71}, "density_g_per_cm3": 8.11, "volume_Å3_per_atom": 11.36, "volume_above_vegards_law_percent": 0.0, "mean_nearest_neighbour_distances_Å": {"Ni–O": 2.09, "Mg–O": 2.09}}, "ground_state": {"method": "r²SCAN+U", "program": "dft", "energy_above_hull_meV_per_atom": 3}, "notes_on_the_results": {"notes": ["Among measured and predicted phases the hull is of NiTa2O6 (P4_2/mnm) and MgTa2O6 (Pbcn), and lies 3 meV per atom below the end members in this structure, from which the mixing energy is taken.", "The cell's spins were started in the antiferromagnetic order that was found for NiTa2O6. No other start was tried, so a lower state may exist, and a real alloy's spins may be disordered. The mixing energy is taken from each end member's own lowest state, which for MgTa2O6 has no moments.", "The structure is the supercell's average, in NiTa2O6's symmetry, and the atoms lie up to 0.03 Å from its sites. A learned potential took the relaxation's first steps, and DFT finished it.", "The MgTa₂O₆ on the hull lies 6 meV per atom below a measured form, which is in space group P4_2/mnm (COD 2002433)."]}, "run_times": {"this_property": ["r²SCAN+U single point, 9 runs: from 7 s (18 atoms, 75 k-points, light settings) to 1.9 min (18 atoms, 192 k-points, spin-polarised) on 4 vCPUs, summing to 4.7 min.", "r²SCAN+U single point (36 atoms, 32 k-points, spin-polarised, light settings): 9 s on 16 vCPUs (AMD EPYC).", "r²SCAN+U single point (36 atoms, 96 k-points, spin-polarised): 4 s on one H100 GPU.", "r²SCAN+U relaxation (18 atoms, 75 k-points, spin-polarised, 5 steps): 24 s on 4 vCPUs (Intel Xeon Platinum 8259CL).", "r²SCAN+U single point with band energies, 2 runs (36 atoms, 96 k-points, spin-polarised): 5 s (bands at 15 k-points) and 6 s (bands at 54 k-points) on one H100 GPU.", "r²SCAN+U single point with band energies (36 atoms, 24 k-points, bands at 13 k-points, spin-polarised): 29 s on 16 vCPUs (AMD EPYC).", "r²SCAN+U+SOC single point with band energies (36 atoms, 24 k-points, bands at 13 k-points): 19 s on one H100 GPU.", "The learned potential PET-MAD, first guess at the structure, which DFT may not use (18 atoms): 14 s on 4 vCPUs (AMD EPYC).", "r²SCAN single point, 2 runs (18 atoms): 10 s (75 k-points, spin-polarised) and 14 s (192 k-points) on 4 vCPUs (AMD EPYC).", "r²SCAN relaxation (18 atoms, 75 k-points, 6 steps): 13 s on 4 vCPUs (AMD EPYC).", "r²SCAN single point with band energies (18 atoms, 192 k-points, bands at 59 k-points): 8 s on 16 vCPUs (AMD EPYC).", "r²SCAN single point with band energies, 2 runs (18 atoms, 192 k-points): 12 s (bands at 10 k-points) and 12 s (bands at 7 k-points) on 4 vCPUs (AMD EPYC).", "The learned potential PET-OMat, relaxations of the shaken end members, with the choice of their supercell (108 atoms): 64 s on 4 vCPUs (AMD EPYC).", "icet and the learned potential PET-OMat, search for a special quasirandom structure, and its relaxation to start DFT from (108 atoms): 51 s on 4 vCPUs (AMD EPYC).", "r²SCAN+U relaxation (108 atoms, 12 k-points, spin-polarised, 5 steps): 3.6 min on 16 vCPUs (AMD EPYC).", "r²SCAN+U single point (108 atoms, 45 k-points, spin-polarised): 6.3 min on 16 vCPUs (AMD EPYC).", "r²SCAN+U single point with band energies, 2 runs (108 atoms, 45 k-points, spin-polarised): 11 min (bands at 54 k-points) and 13 min (bands at 44 k-points) on 16 vCPUs (AMD EPYC).", "HSE06 single point with band energies (108 atoms, 8 k-points, bands at 2 k-points, spin-polarised): 7.4 min on 32 vCPUs (AMD EPYC).", "Together these used 14 vCPU-hours and 34 s of an H100.", "Of these, the runs added for a random alloy's supercell (methods run: r²SCAN+U, a learned potential, r²SCAN, HSE06) used 14 vCPU-hours and 15 s of an H100.", "A calculation may also rest on runs that weren't added for it.", "Its runs, timed or not, include those on its pure end members."]}}